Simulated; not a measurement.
{"formula": "UFe2Si2", "space_group": "I4/mmm", "property": "plasma frequency and Fermi velocity", "method": {"name": "r²SCAN", "program": "The DFT code and BoltzTraP2 26.3.1", "known_error": "In our tests on 28 metals, its plasma frequencies missed the measured ones by 13% in the median and were mostly too high, most of all in the magnets Fe and FeSn, at 1.7 and 2.6 times the measured."}, "notes": ["BoltzTraP2 interpolated the bands from 264 irreducible k-points. The sums over the Fermi surface are at 300 K, without spin–orbit coupling. The plasma frequency is Drude's, unscreened. All electrons are taken to have one mean free path λ, which isn't calculated. Correlations that make electrons heavier are left out.", "In reality an actinide's 5f bands are much changed by spin–orbit coupling and by correlation, which are left out, so these figures are only a rough guide wherever those bands reach the Fermi level.", "These are the figures of the magnetic order that is given, and can change much with that order.", "The remaining notes are on the crystal's structure and ground state.", "A partly filled 5f shell has several states in r²SCAN, and a calculation can end in one that is up to 0.1 eV per atom above the lowest, with another gap and another ranking of the magnetic orders. In our tests, r²SCAN's volumes for metals with moments on uranium ran from 4% too small to 7% too large.", "DFT can miss strong correlation in the 5f bands of uranium, so the real states at the Fermi level may be quite different.", "r²SCAN can give a metal moments that are too large, or that the real one lacks, and can choose the wrong order."], "caution": "The crystal's structure or ground state is in some doubt; see the notes after the results.", "values": {"plasma_frequency_eV": 3.61, "rms_fermi_velocity_1e5_m_per_s": 4.14, "resistivity_times_mean_free_path_1e-16_ohm_m2": 18.4, "lowest_plasma_frequency_eV": 3.29, "highest_plasma_frequency_eV": 4.18, "resistivity_times_mean_free_path_along_best_axis_1e-16_ohm_m2": 14.7, "resistivity_times_mean_free_path_along_worst_axis_1e-16_ohm_m2": 21.0, "spin_polarisation_of_current_percent": 73}, "structure": {"cell": {"a": 3.963, "c": 9.95}, "sites": [["U", "2a", 0, 0, 0], ["Fe", "4d", 0, 0.5, 0.25], ["Si", "4e", 0, 0, 0.3818]], "relaxed_in": "r²SCAN", "starting_structure": "a calculated one from the Materials Project"}, "ground_state": {"method": "r²SCAN", "program": "dft", "energy_above_hull_meV_per_atom": 0, "magnetic_order": "ferrimagnetic"}, "notes_on_the_results": {"notes": ["The plasma frequency is 3.29 eV in the ab plane and 4.18 along c, with a root mean square of 3.61.", "The resistivity times λ is 21.0 × 10⁻¹⁶ Ω m² in the ab plane and 14.7 along c, with a harmonic mean of 18.4.", "The mean plasma frequency is 3.36 eV for the majority spin and 1.34 eV for the minority spin, which add in squares. In these sums the two spins have 0.19 and 0.27 states per eV and atom, with root-mean-square velocities of 6.02 and 1.99 × 10⁵ m/s. With one relaxation time, the current's spin polarisation is 73%, in favour of the majority spin.", "The remaining notes are on the crystal's structure and ground state.", "The ground state's moments on uranium are the spins alone, without the orbital moments that spin–orbit coupling brings. The real moments on uranium, and their order, may be quite different, and in many such metals they vanish."]}, "run_times": {"this_property": ["r²SCAN single point with band energies (5 atoms, 1,125 k-points, bands at 100 k-points, spin-polarised): 31 s on 4 vCPUs (AMD EPYC).", "r²SCAN single point with band energies, 2 runs (5 atoms, 1,125 k-points, spin-polarised): 18 s (bands at 320 k-points) and 19 s (bands at 264 k-points) on 16 vCPUs (AMD EPYC).", "BoltzTraP2, band interpolation and Boltzmann transport, 2 runs (5 atoms): 13 s (10 bands, 100 irreducible k-points) and 17 s (11 bands, 264 irreducible k-points) on 4 vCPUs (AMD EPYC).", "Together these used 14 vCPU-minutes."]}}